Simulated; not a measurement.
{"formula": "NdOF", "space_group": "Pnma", "property": "phonon spectrum", "method": {"name": "harmonic phonons by finite displacements in r²SCAN", "program": "Our DFT code for the forces and phonopy 4.13 for the interpolation, with our own scripts for the force constants and sums", "known_error": "In our tests of r²SCAN on insulators without moments, the highest optical frequency at Γ, without any longitudinal shift, was typically 1.3% from the measured one (91 crystals) and the entropy at 298 K 1.2% (62), with nine in ten within about 6 and 4%, but one soft polar mode was 30% too low."}, "notes": ["The force constants are from frozen waves at 9 distinct wavevectors, on a superlattice that is at least 14 Å across.", "The LO–TO splitting is from Born charges and ε∞ found by perturbation theory in our DFT code with r²SCAN.", "The optical frequencies at Γ are without the shift of the longitudinal modes.", "The sums over the modes are given whether or not the crystal survives to each temperature, and leave out anharmonicity and thermal expansion.", "The sums also lack the part of the 4f electrons that are held in the core.", "An instability between the calculated wavevectors could be missed, as could a weak one to a uniform strain.", "The Debye temperature is that of a Debye spectrum with the same mean frequency, and can lie far from the usual one, which rests on the sound waves.", "The dispersion's lines are in the reciprocal axes of the conventional cell, and run from Γ up to the wave that doubles the primitive cell. A point with * is interpolated, which is least sure for the lowest branches, and can make a real mode imaginary. At ζ = 0 the longitudinal modes have their shift for that direction.", "Wavevectors q are in the reciprocal axes of the conventional cell.", "Our tests of these vibrations against measurement had no crystal with a partly filled 4f shell in the core.", "The remaining notes are on the crystal's structure and ground state.", "Nd is calculated as trivalent, with its 4f electrons held in the core, so their moment and levels are left out. Its PAW file is pslibrary's, regenerated with an added f projector that was set by agreement with VASP.", "The gap in r²SCAN is usually too narrow, but the 4f levels that are left out, above all Pr's and Tb's, can really lie inside a wide gap, and make the real one narrower still."], "values": {"has_imaginary_modes": false, "highest_frequency_cm-1": 588, "optical_frequencies_at_gamma_cm-1": [80, 101, 102, 110, 118, 138, 159, 160, 160, 178, 180, 192, 202, 205, 214, 216, 228, 266, 280, 280, 323, 377, 387, 406, 412, 432, 434, 440, 444, 463, 478, 526, 535], "highest_longitudinal_frequency_at_gamma_cm-1": 588, "frequencies_at_zone_boundary_cm-1": {"q = (0, 0, 1/2)": [53, 53, 67, 67, 105, 105, 121, 121, 143, 143, 176, 176, 182, 182, 193, 193, 206, 206, 213, 213, 270, 270, 328, 328, 388, 388, 411, 411, 419, 419, 452, 452, 505, 505, 569, 569], "q = (1/2, 0, 0)": [63, 63, 63, 63, 102, 102, 102, 102, 131, 131, 160, 160, 168, 168, 195, 195, 208, 208, 235, 235, 275, 275, 324, 324, 406, 406, 413, 413, 439, 439, 457, 457, 504, 504, 539, 539], "q = (1/2, 0, 1/2)": [67, 67, 77, 77, 97, 97, 108, 108, 159, 159, 163, 163, 177, 177, 191, 191, 198, 198, 201, 201, 278, 278, 317, 317, 409, 409, 412, 412, 418, 418, 452, 452, 523, 523, 550, 550], "q = (0, 1/2, 0)": [82, 82, 102, 102, 110, 110, 123, 123, 157, 157, 174, 174, 192, 192, 201, 201, 224, 224, 227, 227, 261, 261, 296, 296, 380, 380, 383, 383, 405, 405, 427, 427, 528, 528, 538, 538], "q = (1/2, 1/2, 1/2)": [86, 86, 86, 86, 120, 120, 120, 120, 154, 154, 154, 154, 178, 178, 178, 178, 229, 229, 229, 229, 279, 279, 279, 279, 391, 391, 391, 391, 413, 413, 413, 413, 537, 537, 537, 537], "q = (1/2, 1/2, 0)": [87, 87, 87, 87, 125, 125, 125, 125, 157, 157, 157, 157, 180, 180, 180, 180, 224, 224, 224, 224, 282, 282, 282, 282, 389, 389, 389, 389, 409, 409, 409, 409, 539, 539, 539, 539], "q = (0, 1/2, 1/2)": [92, 92, 97, 97, 107, 107, 121, 121, 144, 144, 172, 172, 182, 182, 202, 202, 219, 219, 255, 255, 261, 261, 300, 300, 375, 375, 387, 387, 404, 404, 426, 426, 525, 525, 540, 540]}, "dispersion_cm-1": {"(ζ, 0, 0)": {"ζ = 0": [0, 0, 0, 80, 101, 102, 110, 118, 156, 159, 160, 160, 178, 180, 192, 202, 205, 216, 228, 244, 280, 280, 307, 323, 387, 406, 412, 432, 434, 440, 444, 463, 478, 511, 526, 553], "ζ = 1/4*": [35, 36, 61, 77, 91, 101, 107, 110, 139, 142, 162, 164, 177, 180, 194, 197, 205, 213, 225, 245, 276, 278, 315, 325, 393, 408, 415, 421, 435, 442, 449, 462, 491, 510, 527, 550], "ζ = 1/2": [63, 63, 63, 63, 102, 102, 102, 102, 131, 131, 160, 160, 168, 168, 195, 195, 208, 208, 235, 235, 275, 275, 324, 324, 406, 406, 413, 413, 439, 439, 457, 457, 504, 504, 539, 539]}, "(0, ζ, 0)": {"ζ = 0": [0, 0, 0, 80, 101, 102, 110, 118, 138, 159, 160, 178, 180, 192, 202, 205, 214, 216, 228, 264, 266, 280, 280, 323, 377, 387, 406, 412, 434, 440, 444, 463, 478, 526, 535, 576], "ζ = 1/4*": [51, 57, 83, 89, 94, 122, 134, 145, 146, 150, 152, 188, 191, 191, 193, 209, 211, 213, 218, 246, 271, 277, 283, 291, 381, 389, 391, 396, 405, 432, 434, 440, 519, 526, 532, 559], "ζ = 1/2": [82, 82, 102, 102, 110, 110, 123, 123, 157, 157, 174, 174, 192, 192, 201, 201, 224, 224, 227, 227, 261, 261, 296, 296, 380, 380, 383, 383, 405, 405, 427, 427, 528, 528, 538, 538]}, "(0, 0, ζ)": {"ζ = 0": [0, 0, 0, 80, 101, 102, 110, 122, 138, 159, 160, 178, 180, 189, 192, 202, 205, 214, 216, 228, 266, 280, 323, 329, 377, 387, 406, 412, 432, 440, 444, 463, 473, 526, 535, 588], "ζ = 1/4*": [29, 33, 68, 72, 100, 102, 110, 115, 136, 165, 174, 175, 182, 184, 185, 202, 206, 206, 214, 225, 266, 277, 325, 330, 380, 395, 400, 413, 426, 431, 443, 460, 488, 516, 550, 583], "ζ = 1/2": [53, 53, 67, 67, 105, 105, 121, 121, 143, 143, 176, 176, 182, 182, 193, 193, 206, 206, 213, 213, 270, 270, 328, 328, 388, 388, 411, 411, 419, 419, 452, 452, 505, 505, 569, 569]}}, "density_of_states": {"bin_width_cm-1": 40, "percent_of_modes": [0, 5, 13, 11, 15, 11, 6, 6, 0, 8, 11, 3, 2, 9, 1]}, "mean_frequency_cm-1": 266, "mean_frequency_by_element_cm-1": {"Nd": 149, "O": 425, "F": 225}, "debye_temperature_of_the_mean_frequency_K": 511, "widest_gap_cm-1": 45, "branch_groups": [{"branches": 24, "range_cm-1": [0, 330], "kinetic_energy_percent": {"Nd": 49, "F": 46}}, {"branches": 8, "range_cm-1": [375, 463], "kinetic_energy_percent": {"O": 89}}, {"branches": 4, "range_cm-1": [473, 588], "kinetic_energy_percent": {"O": 90}}], "zero_point_energy_meV_per_atom": 49.5, "vibrational_free_energy_meV_per_atom": {"50 K": 49, "100 K": 47, "200 K": 34, "298 K": 13, "600 K": -93, "1000 K": -291}, "vibrational_entropy_J_per_K_mol_atoms": {"50 K": 2.0, "100 K": 7.1, "200 K": 17.2, "298 K": 25.1, "600 K": 41.0, "1000 K": 53.4}, "isochoric_heat_capacity_J_per_K_mol_atoms": {"50 K": 4.4, "100 K": 10.8, "200 K": 18.2, "298 K": 21.2, "600 K": 23.9, "1000 K": 24.6}, "isochoric_specific_heat_at_298_K_J_per_g_K": 0.355, "mean_on_site_force_constant_N_per_m": {"Nd": 243, "O": 180, "F": 65}, "rms_displacement_along_one_axis_at_298_K_Å": {"Nd": 0.07, "O": 0.081, "F": 0.115}, "rms_displacement_along_one_axis_at_0_K_Å": {"Nd": 0.032, "O": 0.054, "F": 0.068}, "rms_displacement_by_axis_at_298_K_Å": {"Nd": {"a": 0.071, "b": 0.071, "c": 0.068}, "O": {"a": 0.086, "b": 0.077, "c": 0.08}, "F": {"a": 0.112, "b": 0.126, "c": 0.108}}}, "measured": ["Measured on NdOF (R-3m): highest zone-centre phonon 431.6 cm⁻¹ (powder, 1.7 K, Raman)."], "structure": {"cell": {"a": 6.26, "b": 3.821, "c": 6.973}, "sites": [["Nd", "4c", 0.2237, 0.25, 0.1005], ["O", "4c", 0.3498, 0.25, 0.4196], ["F", "4c", 0.4783, 0.25, 0.8363]], "relaxed_in": "r²SCAN", "starting_structure": "a calculated one from the Open Quantum Materials Database"}, "ground_state": {"method": "r²SCAN", "program": "our DFT code", "energy_above_hull_meV_per_atom": 31, "magnetic_order_without_4f_moments": "none"}, "notes_on_the_results": {"notes": ["The zone's boundary is listed only where a wave doubles the cell. The softest mode there has 84% of its kinetic energy on Nd, and moves the atoms mostly along b. Nd moves furthest.", "The remaining notes are on the crystal's structure and ground state.", "The crystal lies 31 meV per atom above another structure of this formula, a measured one (COD 1531113) in space group R-3m."]}, "run_times": {"this_property": ["Our DFT code, r²SCAN single point, 51 runs: from 16 s (12 atoms, 64 k-points) to 73 s (24 atoms, 32 k-points) on 4 vCPUs, summing to 36 min.", "Our DFT code, r²SCAN single point, 18 runs (48 atoms, 16 k-points): 18 to 36 s each on 16 vCPUs (AMD EPYC), summing to 8.0 min.", "Our DFT code, r²SCAN DFPT permittivity and Born charges with their ground state (12 atoms, 54 k-points): 41 s on 16 vCPUs (AMD EPYC).", "phonopy, phonon spectrum and thermal properties from given force constants (12 atoms): 3 s on 4 vCPUs (AMD EPYC).", "phonopy, phonon density of states from given force constants (12 atoms): 2 s on 4 vCPUs (AMD EPYC).", "phonopy, phonon dispersion from given force constants (12 atoms): 2 s on 4 vCPUs (AMD EPYC).", "Together these used 4.7 vCPU-hours."]}}